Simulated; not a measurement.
{"formula": "HgZnSe2", "space_group": "Cm", "property": "quasiparticle band gap", "method": {"name": "G₀W₀ from r²SCAN, without phonons or spin–orbit coupling, but for the values that name the coupling", "program": "dft", "known_error": "In our tests on 16 semiconductors with heavy atoms, none an oxide, G₀W₀ from r²SCAN missed the measured band gap by 0.2 eV on average without spin–orbit coupling, and by 0.13 with it."}, "notes": ["For the gap with spin–orbit coupling, each band edge is moved as the coupling moves it in r²SCAN.", "The DFT code gives the quasiparticle levels, and our own scripts extrapolate them in plane waves and k-points and interpolate them onto a denser mesh of k-points."], "caution": "The crystal's structure or ground state is in some doubt; see the notes after the results.", "values": {"band_gap_eV": 0.87, "gap_type": "direct", "valence_top_at": "Γ", "conduction_bottom_at": "Γ", "least_direct_gap_eV": 0.87, "numerical_error_eV": 0.07, "quasiparticle_weight_at_valence_top": 0.72, "quasiparticle_weight_at_conduction_bottom": 0.75, "gap_between_the_same_states_in_r²SCAN_eV": 0.4, "gap_between_the_same_states_with_bare_exchange_eV": 5.9, "band_gap_with_spin_orbit_eV": 0.8, "least_direct_gap_with_spin_orbit_eV": 0.8}, "structure": {"cell": {"a": 13.765, "b": 4.132, "c": 7.256, "beta": 99.46}, "sites": [["Hg", "2a", 0, 0, 0], ["Hg", "2a", 0.2434, 0, 0.7274], ["Zn", "2a", 0.4919, 0, 0.4795], ["Zn", "2a", 0.7481, 0, 0.2386], ["Se", "2a", 0.1958, 0, 0.0671], ["Se", "2a", 0.4384, 0, 0.7828], ["Se", "2a", 0.6714, 0, 0.5196], ["Se", "2a", 0.9282, 0, 0.3168]], "relaxed_in": "r²SCAN+rVV10", "starting_structure": "a calculated one from the Alexandria database"}, "ground_state": {"method": "r²SCAN+rVV10", "program": "dft", "energy_above_hull_meV_per_atom": 23, "band_gap_eV": 0.36, "band_gap_with_spin_orbit_eV": 0.29, "magnetic_order": "none"}, "notes_on_the_results": {"notes": ["G₀W₀ starts from r²SCAN without rVV10, whose gap on this structure is 0.40 eV.", "On 72 k-points, with the screening and the empty bands cut off at 100 eV, G₀W₀'s gap is an unconverged 0.78 eV. Extrapolating the mesh, from 30 and 72 points, changes that by +0.05 eV. Extrapolating the basis, by runs with harder PAW files and cutoffs of up to 260 eV on a coarser mesh, and by a remainder that is fitted to higher cutoffs in small cells, changes it by +0.04 eV. The numerical error is about ±0.07 eV, mostly from the basis.", "With the coupling, r²SCAN's least direct gap is 0.33 eV. Its bands are taken not to be inverted, since the states on the gap's two sides don't exchange their weights on the elements.", "The remaining notes are on the crystal's structure and ground state.", "Another structure of this formula, one from Alexandria in space group I-42d, lies 6 meV per atom below the crystal."]}, "run_times": {"this_property": ["G₀W₀@r²SCAN quasiparticle energies with their ground state, 2 runs (8 atoms): 23 s (4 k-points, 2,010 bands, 260 eV screening cutoff) and 33 s (30 k-points, 526 bands, 100 eV screening cutoff) on 16 vCPUs.", "G₀W₀@r²SCAN quasiparticle energies with their ground state (8 atoms, 72 k-points, 526 bands, 100 eV screening cutoff): 37 s on 60 vCPUs (Intel Xeon).", "G₀W₀@r²SCAN quasiparticle energies with their ground state, 3 runs (8 atoms, 4 k-points): from 16 s (526 bands, 100 eV screening cutoff) to 45 s (1,052 bands, 165 eV screening cutoff) on 4 vCPUs (Intel Xeon), summing to 87 s.", "r²SCAN+rVV10 single point with band energies (8 atoms, 120 k-points, bands at 28 k-points): 28 s on 4 vCPUs (Intel Xeon).", "r²SCAN single point, 2 runs (8 atoms): 9 s (48 k-points) and 33 s (200 k-points) on 4 vCPUs (AMD EPYC).", "r²SCAN single point with band energies (8 atoms, 120 k-points, bands at 193 k-points): 20 s on 16 vCPUs (AMD EPYC).", "r²SCAN single point with band energies, 3 runs (8 atoms, 120 k-points): from 18 s (bands at 1 k-point) to 26 s (bands at 16 k-points) on 4 vCPUs (AMD EPYC), summing to 63 s.", "r²SCAN+SOC single point with band energies, 2 runs (8 atoms, 80 k-points): 22 s (with a search for the band edges over many further k-points) and 27 s (bands at 8 k-points) on 16 vCPUs (Intel Xeon).", "r²SCAN single point with band energies (8 atoms, 80 k-points, bands at 8 k-points): 18 s on 4 vCPUs (Intel Xeon).", "Together these used 86 vCPU-minutes."]}}